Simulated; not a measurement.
{"formula": "La8Co3Pt", "space_group": "P1", "property": "relaxed structure and formation energy", "method": {"name": "r²SCAN", "program": "dft", "known_error": "On magnetic metals in our tests, it missed measured formation enthalpies by 0.08 eV per atom and volumes by 2% on average. Its competing phases and elements may have used any of our builds. Put on one zero, their energies agreed within 0.13 meV per atom in nine of ten, but about one magnetic run in fifty ended in another state."}, "notes": ["The values with spin–orbit coupling rest on a further run, with no atom moved and the spins started along c. All the others leave it out.", "The hull is built from a list of measured and predicted phases of these elements, in the same method. Most of those were relaxed by a learned potential and then loosely by DFT, which in a few left the potential's cell as it was.", "In our tests the cohesive energies of 22 transition metals missed by 0.4 eV per atom on average, and a compound carries its elements' errors in proportion.", "The states at the Fermi level are averaged over about 0.1 eV.", "A label such as La1 counts that element's sites, in the structure's order.", "The formation energy is relative to double hcp La, ferromagnetic fcc Co (lower in r²SCAN than its usual form) and fcc Pt.", "Our list of phases has no other structure of this formula, so none was compared.", "r²SCAN puts the magnetic metals Cr, Fe and Co too low in energy beside many of their compounds, so one that has been made can seem unstable, most of all where that element is among its competing phases. In our tests, the formation energies of CoSb, Co₂P, Zr₂Co, HfCo₂, FeGe, FeSi and Cr₃Si lay about 0.1 to 0.2 eV per atom above measured ones, but those of Pt's alloys with Cr or Fe (CrPt₃, FePt, FePt₃ and Fe₃Pt) lay about as far below."], "caution": "Some of these results are doubtful; see the notes after them.", "values": {"formation_energy_eV_per_atom": -0.189, "energy_above_hull_meV_per_atom": 88, "cohesive_energy_eV_per_atom": 4.46, "band_gap_eV": 0.0, "states_at_fermi_level_per_eV_per_atom": 0.74, "unenhanced_sommerfeld_coefficient_mJ_per_K2_per_mol_of_atoms": 1.74, "density_g_per_cm3": 7.2, "volume_Å3_per_atom": 28.52, "magnetic_order": "antiferromagnetic", "kind_of_order_is_decided_in_this_method": false, "net_moment_μB_per_formula_unit": 0.0, "formation_energy_with_spin_orbit_eV_per_atom": -0.186, "band_gap_with_spin_orbit_eV": 0.0, "states_at_fermi_level_with_spin_orbit_per_eV_per_atom": 0.74, "dimensions_of_bonding": 3, "is_polar": true, "nearest_neighbours_Å": {"La–Co": 2.3, "Co–Pt": 2.69, "La–Pt": 2.81}, "neighbours": {"La1": "1 Pt at 2.81 Å, 2 Co at 3.01 and 3.21 Å and 10 La at 3.49 to 4.10 Å [1 more Co at 3.74 Å]", "La2": "3 Co (1 at 2.30, 1 at 3.33 and 1 at 3.54 Å), 1 Pt at 3.26 Å and 8 La at 3.56 to 3.92 Å", "La3": "1 Pt at 2.93 Å, 2 Co at 3.03 and 3.24 Å and 8 La at 3.40 to 4.04 Å", "La4": "3 Co (1 at 2.55, 1 at 2.89 and 1 at 3.15 Å), 1 Pt at 3.25 Å and 9 La at 3.40 to 4.03 Å", "La5": "2 Co at 2.51 and 2.80 Å (103° apart), 1 Pt at 3.21 Å and 9 La at 3.36 to 4.04 Å", "La6": "3 Co (1 at 2.68, 1 at 2.69 and 1 at 3.24 Å, the nearest two 101° apart) and 9 La at 3.36 to 4.10 Å", "La7": "2 Co at 2.39 and 3.06 Å, 1 Pt at 3.06 Å and 8 La at 3.36 to 3.98 Å [2 more Co at 3.82 Å]", "La8": "2 Co at 3.01 and 3.07 Å, 1 Pt at 3.04 Å and 9 La at 3.36 to 4.13 Å", "Co1": "6 La (3 at 2.51 to 2.68 and 3 at 3.03 to 3.33 Å) and 1 Co at 2.51 Å", "Co2": "6 La (1 at 2.39 and 5 at 2.69 to 3.21 Å) and 1 Pt at 2.69 Å", "Co3": "6 La (1 at 2.30 and 5 at 2.89 to 3.24 Å) and 1 Co at 2.51 Å", "Pt": "1 Co at 2.69 Å and 7 La at 2.81 to 3.26 Å"}, "lowest_mixture_of_other_formulas": [{"formula": "La4Co", "space_group": "I4_1/amd", "share_of_atoms": 0.37, "formation_energy_eV_per_atom": -0.05, "structure_is_from": "Alexandria"}, {"formula": "LaCo", "space_group": "P6_3/mmc", "share_of_atoms": 0.352, "formation_energy_eV_per_atom": -0.07, "structure_is_from": "our own calculations"}, {"formula": "La7Pt3", "space_group": "P6_3mc", "share_of_atoms": 0.278, "formation_energy_eV_per_atom": -0.844, "structure_is_from": "the Materials Project"}], "energy_above_that_mixture_meV_per_atom": 88}, "structure": {"cell": {"a": 6.514, "b": 7.158, "c": 8.041, "alpha": 70.18, "beta": 77.91, "gamma": 79.39}, "sites": [["La", "1a", 0, 0, 0], ["La", "1a", 0.0213, 0.8468, 0.4805], ["La", "1a", 0.097, 0.3185, 0.5008], ["La", "1a", 0.4427, 0.1901, 0.1652], ["La", "1a", 0.4535, 0.6948, 0.7644], ["La", "1a", 0.5836, 0.1432, 0.7219], ["La", "1a", 0.6093, 0.6594, 0.3258], ["La", "1a", 0.9318, 0.4913, 0.0087], ["Co", "1a", 0.4707, -0.0019, 0.492], ["Co", "1a", 0.5747, 0.8228, 1.0178], ["Co", "1a", 0.8157, 0.1236, 0.3289], ["Pt", "1a", 0.2276, 0.6363, 0.1713]], "relaxed_in": "r²SCAN", "before_relaxation": {"source": "a calculated one from the Alexandria database", "space_group": "P1", "cell": {"a": 6.38, "b": 7.332, "c": 7.809, "alpha": 73.77, "beta": 76.98, "gamma": 82}, "sites": [["La", "1a", 0, 0, 0], ["La", "1a", 0.0036, 0.8622, 0.509], ["La", "1a", 0.07, 0.3489, 0.5088], ["La", "1a", 0.4306, 0.185, 0.1802], ["La", "1a", 0.4572, 0.6887, 0.7957], ["La", "1a", 0.5561, 0.1736, 0.7117], ["La", "1a", 0.594, 0.6845, 0.3346], ["La", "1a", 0.925, 0.4767, 0.0291], ["Co", "1a", 0.4253, 0.0008, 0.5167], ["Co", "1a", 0.5955, 0.859, 0.9963], ["Co", "1a", 0.8171, 0.162, 0.328], ["Pt", "1a", 0.2074, 0.6501, 0.1917]]}}, "notes_on_the_results": {"notes": ["DFT reaches this structure both by itself and after a learned potential has taken the relaxation's first steps. No distortion of lower symmetry was looked for, except any that an order of spins or orbitals brings, so the crystal may be unstable against one.", "The magnetic order is undecided, since the lowest states are too close to rank with confidence. DFT often gives a metal weak moments that the real one lacks, so this one's may not be real."]}, "run_times": {"relaxation_and_ground_state": ["The learned potential PET-OMat, first guess at the structure, which DFT may not use (12 atoms): 9 s on 4 vCPUs (AMD EPYC).", "r²SCAN single point, 2 runs (12 atoms, 36 k-points, spin-polarised): 2.2 to 4.1 min each on 4 vCPUs (AMD EPYC).", "r²SCAN single point, 16 runs: from 19 s (12 atoms, 144 k-points, light settings) to 4.9 min (24 atoms, 144 k-points, spin-polarised) on 16 vCPUs (AMD EPYC), summing to 42 min.", "r²SCAN relaxation, 3 runs (12 atoms, spin-polarised): from 3.0 min (45 k-points, 14 steps) to 11 min (120 k-points, 17 steps) on 16 vCPUs (AMD EPYC), summing to 18 min.", "r²SCAN single point with band energies (24 atoms, 144 k-points, bands at 202 k-points, spin-polarised): 8.6 min on 16 vCPUs (AMD EPYC).", "r²SCAN single point with density of states (24 atoms, 36 k-points, 288-point k-mesh for the density of states, spin-polarised): 4.2 min on 16 vCPUs (AMD EPYC).", "r²SCAN+SOC single point with density of states (24 atoms, 36 k-points, 288-point k-mesh for the density of states): 17 min on 16 vCPUs (AMD EPYC).", "Together these used 24 vCPU-hours."]}}